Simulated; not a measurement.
{"formula": "Fr2RbYbF6", "space_group": "Fm-3m", "property": "orbital make-up of the electronic states", "method": {"name": "r²SCAN, with Löwdin's projections of the states", "program": "our DFT code", "known_error": "In our tests on 61 crystals, our DFT code and VASP agreed within 0.05 eV on a centre and 1 point on a share nine times in ten, but another choice of orbitals often changes a share by 10 to 60% of itself, and typically moves a centre by 0.1 eV, or by 0.3 for an early metal's d and 0.7 for a metal's p."}, "notes": ["Our DFT code projects the states on free atoms' orbitals, made orthogonal by Löwdin's method, and our own script averages over energy, so counts and shares are approximate.", "A shell's centre is the mean energy of the middle 80% of its filled states, over all its element's atoms, and its marks are the means around their 10% and 90% points. Its count includes its share of the bonds, so a formally empty shell has one too.", "What a shell has below the lowest energy that is counted, as in the 2s bands of N, O and F, is left out, so its count can be short.", "Energies are from the valence-band top, and states are counted down to −12 eV, or −17 for Rb 4p. A shell may have gaps between its marks, so its centre is a mean and needn't be a level. Weight in a distant band can pull a mark far out, and the centre too.", "The shares of the highest filled and the lowest empty state are means over any states that are degenerate with them. Those within 0.3 eV can differ, since a flatter band nearby can outweigh that state.", "The rest of the states lies in shells that aren't named, such as most elements' outer s, or in no orbital, as between the atoms. Most metals' empty p shells aren't projected on, so their neighbours' counts and shares take in part of that weight.", "The d shell of Yb is wide enough to take in part of the neighbours' states, so its weight in the filled states can be too high.", "These states are calculated without spin–orbit coupling, which would split Rb 4p and Yb 4f.", "The remaining notes are on the crystal's structure and ground state.", "Nearly all the compounds of Fr from which the hull is built are copies of like elements' compounds, so a missing competing phase is likelier than usual.", "r²SCAN binds trivalent Yb too weakly, by about 0.6 eV for each Yb atom beyond its usual error, and divalent YbCl₂ by 0.4, in our tests against measurement. It also puts Yb's filled 4f levels too high, which narrows the gap of a compound of divalent Yb or closes it.", "Beside the open 4f shell of trivalent Ce, Eu or Yb, the gap in r²SCAN usually opens at the 4f levels, and was 4 to 8 times too narrow in our tests on five oxides.", "With spin–orbit coupling a gap in r²SCAN is usually too narrow, so it needn't be nearer the real one than the gap without.", "r²SCAN can choose the wrong magnetic order, or give one to a crystal that really has none."], "caution": "The crystal's structure or ground state is in some doubt; see the notes after the results.", "values": {"filled_shells": {"Rb 4p": {"electrons_per_atom": 6.0, "centre_eV": -8.64, "lower_mark_eV": -8.7, "upper_mark_eV": -7.9}, "Yb 5d": {"electrons_per_atom": 1.1, "centre_eV": -3.73, "lower_mark_eV": -6.0, "upper_mark_eV": -3.1}, "Yb 4f": {"electrons_per_atom": 13.0, "centre_eV": -1.08, "lower_mark_eV": -2.6, "upper_mark_eV": 0.0}, "F 2p": {"electrons_per_atom": 5.7, "centre_eV": -2.9, "lower_mark_eV": -3.6, "upper_mark_eV": -2.3}}, "shares_within_0.3_eV_of_the_valence_band_top_percent": {"Yb 4f": 95, "F 2p": 4}, "shares_within_0.3_eV_of_the_conduction_band_bottom_percent": {"Yb 4f": 95, "F 2p": 5, "the rest": 1}, "shares_of_the_highest_filled_state_percent": {"Yb 4f": 93, "F 2p": 7, "the rest": 1}, "shares_of_the_lowest_empty_state_percent": {"Yb 4f": 95, "F 2p": 4, "the rest": 1}, "other_spins_edge_below_the_valence_band_top_eV": 0.97, "other_spins_edge_above_the_conduction_band_bottom_eV": 3.39, "top_and_bottom_have_opposite_spins": false}, "structure": {"cell": {"a": 9.647}, "sites": [["Fr", "8c", 0.25, 0.25, 0.25], ["Rb", "4a", 0, 0, 0], ["Yb", "4b", 0.5, 0.5, 0.5], ["F", "24e", 0.2784, 0, 0]], "relaxed_in": "r²SCAN", "starting_structure": "a guess, made by putting other elements into another crystal's structure, with its cell estimated from like compounds, by learned potentials and a fit to DFT's volumes"}, "ground_state": {"method": "r²SCAN", "program": "our DFT code", "energy_above_hull_meV_per_atom": 0, "magnetic_order": "ferromagnetic", "kind_of_order_is_decided_in_this_method": false}, "notes_on_the_results": {"notes": ["The highest energy at which Rb 4p holds most of the states is −8.56 eV, and the next band begins 2.30 eV above that.", "The remaining notes are on the crystal's structure and ground state.", "The magnetic order is undecided, since the lowest states are too close to rank with confidence.", "A distortion to a lower symmetry shifts atoms by up to 0.02 Å, which is averaged out in the structure that is given."]}, "run_times": {"this_property": ["Our DFT code, r²SCAN single point with density of states (10 atoms, 5×5×5 k-mesh, 12×12×12 k-mesh for the density of states, spin-polarised): 64 s on 16 vCPUs (Intel Xeon)."]}}